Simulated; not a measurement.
{"formula": "Sc4AuC2Sb", "space_group": "P-6m2", "property": "electric field gradients and quadrupole couplings", "method": {"name": "r²SCAN", "program": "dft", "known_error": "In our tests on 74 crystals, none a known magnet or with a U, 83 quadrupole couplings lay typically 10% from the measured ones, but small ones can be far off, and in four salts with nearly degenerate d orbitals Fe's Mössbauer splittings were mostly 1.6 to 3 times too large."}, "notes": ["Spin–orbit coupling is left out, which can move the gradients at and beside Au and Sb. In our tests it moved some heavy elements' by next to nothing, and Bi's in Bi₂Se₃ by over half.", "The gradients are those of the magnetic state, whose order, uneven filling of the orbitals or slight distortion can give a site a gradient or an asymmetry that the structure's symmetry forbids.", "The remaining notes are on the crystal's structure and ground state.", "r²SCAN can give a metal moments that are too large, or that the real one lacks, and can choose the wrong order."], "caution": "Some of these results are doubtful; see the notes after them.", "structure": {"cell": {"a": 3.409, "c": 13.816}, "sites": [["Sc", "2g", 0, 0, 0.3276], ["Sc", "2h", "1/3", "2/3", 0.1537], ["Au", "1a", 0, 0, 0], ["C", "2i", "2/3", "1/3", 0.2428], ["Sb", "1d", "1/3", "2/3", 0.5]], "relaxed_in": "r²SCAN", "starting_structure": "a calculated one from the Open Quantum Materials Database"}, "values": {"sites": null}, "ground_state": {"method": "r²SCAN", "program": "dft", "energy_above_hull_meV_per_atom": 34, "magnetic_order": "ferromagnetic", "kind_of_order_is_decided_in_this_method": false}, "notes_on_the_results": {"notes": ["The gradients are for atoms at rest. Vzz is the tensor's principal value of largest size, in 10²¹ V/m², and η its asymmetry. C_Q is the size of eQVzz/h, for ¹⁹⁷Au, which has spin 3/2 and Q = +547 mb (Stone, IAEA, INDC(NDS)-0833, 2021). A site's number counts its element's sites in the structure's order. None is given as a value, since a gradient at Au didn't settle.", "The gradient at Au didn't settle, since its Vzz of about +0.33 changes by 0.47 on a coarser mesh of k-points.", "Vzz at other sites: Sc1 +1.69, Sc2 +1.42, C +0.56, Sb −37.7.", "At another element's site that isn't called unsure, a coarser mesh of k-points may change the gradient by up to a quarter, or by 0.04 × 10²¹ V/m² where it is small.", "The remaining notes are on the crystal's structure and ground state.", "The magnetic order is undecided, since a rougher run with opposed spins, which are slight within the atomic spheres, ended near or below parallel spins and wasn't followed up."]}, "run_times": {"this_property": ["r²SCAN single point with electric field gradients, 2 runs (8 atoms, spin-polarised, 800 eV cutoff): 57 s (1,805 k-points) and 2.1 min (3,456 k-points) on 16 vCPUs (AMD EPYC)."]}}